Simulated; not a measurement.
{"formula": "CsLa2AgSe4", "space_group": "Cmcm", "property": "band gap", "method": {"name": "HSE06, without phonons or spin–orbit coupling, but for the values that name the coupling", "program": "dft", "known_error": "In our tests on 80 compounds of Cu or Ag, HSE06 missed the measured gap by 0.35 eV on average, and was usually too narrow."}, "notes": ["HSE06's band edges were sought on its k-mesh, at points where the ground state's bands lie at or near their edges, and where its own levels pointed to a narrower gap. So a place that symmetry doesn't fix is usually taken from those bands, and is only rough.", "Coordinates of k are in the reciprocal axes of the conventional cell."], "values": {"band_gap_eV": 2.12, "gap_type": "indirect", "valence_top_at": "Γ", "conduction_bottom_at": "zone-boundary point k = (0, 1, 0)", "least_direct_gap_eV": 2.18, "least_direct_gap_at": "near k = (0, 1, 0.33)", "band_gap_with_spin_orbit_eV": 2.08}, "structure": {"cell": {"a": 4.409, "b": 14.926, "c": 15.13}, "sites": [["Cs", "4c", 0, 0.1133, 0.25], ["Ag", "4c", 0, 0.8375, 0.25], ["La", "8f", 0, 0.3674, 0.0633], ["Se", "4a", 0, 0, 0], ["Se", "4c", 0, 0.4338, 0.25], ["Se", "8f", 0, 0.2612, 0.6048]], "relaxed_in": "r²SCAN+rVV10", "starting_structure": "a calculated one, made by putting other elements into a structure from the Materials Project or the Crystallography Open Database and relaxing it with the learned potential PET-OMat"}, "ground_state": {"method": "r²SCAN+rVV10", "program": "dft", "energy_above_hull_meV_per_atom": 0, "band_gap_eV": 1.67, "magnetic_order": "none"}, "notes_on_the_results": {"notes": ["The gap with spin–orbit coupling is HSE06's, less the 0.04 eV that the coupling takes from the gap in r²SCAN on this structure."]}, "run_times": {"this_property": ["HSE06 single point with band energies (16 atoms, 24 k-points, bands at 3 k-points): 36 s on 32 vCPUs (Intel Xeon).", "r²SCAN single point, 2 runs (16 atoms): 24 s (24 k-points) and 33 s (80 k-points) on 4 vCPUs (Intel Xeon).", "r²SCAN single point with band energies, 2 runs (16 atoms, 24 k-points): 15 s (bands at 24 k-points) and 22 s (bands at 60 k-points) on 16 vCPUs (Intel Xeon).", "r²SCAN+SOC single point with band energies (16 atoms, 24 k-points, with a search for the band edges over many further k-points): 53 s on 16 vCPUs (Intel Xeon).", "Together these used 47 vCPU-minutes.", "Of these, the runs added for a study of the band edges with spin–orbit coupling (methods run: r²SCAN, r²SCAN+SOC) used 28 vCPU-minutes.", "A calculation may also rest on runs that weren't added for it."]}}